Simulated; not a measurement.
{"material": "amorphous SiO₂/largely crystalline HfO₂ with an oxide layer of Dy, at 10.9×10¹⁴ cations/cm²", "family": "thinner and thicker dipole layers between amorphous silica and largely crystalline hafnia", "design": {"dopant": "Dy", "codopant": null, "share": 50, "cations": 12}, "added_cations_1e14_per_cm2": {"Dy": 10.88}, "method": "Learned potentials made this structure. NEP89 quenched the two films, and PET-MAD relaxed them, and then, with every mass set to 25 u, melted the middle of the stack at 5000 K, held it at 3200 K for 4.5 ps, cooled it to 1400 K in 9 ps and then to 100 K, and relaxed it. r²SCAN in our DFT code at 500 eV (PAW, Γ point, dipole correction) then relaxed it for up to 12 steps, towards 0.12 eV/Å. Atoms tagged 0 stayed where the potentials put them, and those tagged 2 moved as one body. The undoped stacks' and crystalline oxides' values were calculated beforehand in our DFT code, with the same PAW files. A threshold shift is the vacuum step of a blank, which is the same stack with a layer of HfO₂, less this stack's. The learned potential is poor for open 4f shells, so it melted Y in place of Dy, and only the DFT relaxation tells the two apart. There Dy is trivalent, with its 4f electrons held in the core, so their levels are left out of the gap. The blank's layer has as many cations as this one. What HSE06 adds to the blank is taken from a blank with eight. No cell was tested for whether bonds still join the silica to the hafnia.", "check_against_measurements": "At this dose the method failed its check. With La, Al and Y, mean shifts from the blank were 0.37 V off, where predicting no shift gives 0.29, though the three came out in the measured order. From the stack with no layer, which wasn't the check's zero, they were 0.20 V off. The measured values were interpolated or scaled from other doses, and the other elements and quantities are unchecked at this one. Measured with Dy alone, in other stacks: about −0.25 V from a 1 nm cap, of which an unknown share reached the interface (Van Elshocht et al., Journal of Vacuum Science and Technology B 27, 209, 2009).", "limits": "There is no silicon channel, gate metal or fixed charge, and the layer was put at the interface by hand. The potentials have no explicit long-range electrostatics. PET-MAD's energies favour large dipoles more than r²SCAN's do, so it probably exaggerates differences between layers. The slab's free faces can set its gap. The melt's height is fixed by an assumed volume for each oxide, which the added thickness mostly repeats.", "note": "This is one small glass. Its step scatters from glass to glass by 0.6 to 1.2 V, depending on the layer, so only the mean of many is a prediction. A state's shares are as our DFT code divides it among the atoms, and another division would give other shares.", "caution": "Some of these results are doubtful; see the notes after them.", "zero_of_the_shifts": "The blank only adds HfO₂ to HfO₂, which should shift nothing, yet its vacuum step lies 0.41 ± 0.05 V from that of the stack with no layer, for an unknown cause. So the zero of these shifts is unsure by about that much, and those from the blank were mostly more negative than the measured ones.", "threshold_shift_of_all_cells_V": {"mean": -0.648, "standard_error": 0.07, "cells": 127, "mean_from_the_stack_with_no_layer": -0.243}, "r2SCAN": {"vacuum_step_hafnia_less_silica_eV": -0.586, "slab_gap_eV": 4.176, "highest_filled_state_shares": {"O": 0.93, "Si": 0.0, "Hf": 0.06, "Dy": 0.01}, "lowest_empty_state_shares": {"O": 0.66, "Si": 0.09, "Hf": 0.06, "Dy": 0.19}, "threshold_shift_V": -1.273, "largest_force_left_eV_per_angstrom": 0.61, "dopants": {"Dy": {"effective_coordination_number": 5.17, "oxygen_bond_angstrom": 2.246, "share_of_its_oxygens_on_Si": 0.49, "share_of_its_oxygens_on_Hf": 0.46}}, "Si_O_Si_bridges": 39, "oxygens_on_one_Si": 18, "O_O_bonds": 0}, "structure_from_the_learned_potentials": {"cell_angstrom": [10.5, 10.5, 31.0], "elements": "O Si O O O O Si O O O Si O O Si O O Si Si Si O O Si O O O Si Si O Si O O O Si O O Si Si O O Si O Si O Si O O O O Si Si O O Si O O Si O O Si O O O O O O O Si O O O Si O O O Hf O O O O O Hf O O Hf O O Hf O O O Hf O O O Hf O O O Hf O Hf O O O O O O O O O O O Hf O O Hf Hf Hf O O Hf O O Hf Hf Hf Hf Hf Hf Hf O O O Hf Hf Hf O O O O O O Hf O O Dy Dy O Dy Dy Dy O O O Dy Dy O Dy O O O O O O O Dy O O O Dy Dy Dy O O", "tags": "010010001011001101110100101100110100100110001000000100100001011101101111112212221112112212212112212111222112122222112122222121222111111121111212111111111111111111111111111111", "positions_angstrom": [[7.891, 5.193, 6.569], [9.306, 1.84, 10.583], [6.822, 0.282, 8.298], [1.609, 0.13, 8.249], [1.847, 1.28, 10.481], [0.536, 1.276, 6.128], [8.693, 3.921, 7.233], [8.406, 7.182, 8.27], [5.578, 1.971, 14.027], [0.491, 7.145, 8.162], [8.945, 4.679, 10.34], [7.749, 1.791, 10.148], [2.058, 3.404, 5.619], [9.74, 7.282, 9.209], [9.753, 6.094, 10.34], [7.066, 8.907, 10.173], [4.563, 2.6, 8.507], [3.912, 5.822, 16.396], [6.092, 5.705, 11.109], [9.814, 6.344, 17.822], [5.439, 8.671, 8.002], [9.932, 9.442, 11.446], [3.94, 5.146, 5.48], [1.858, 6.798, 5.889], [3.034, 5.038, 10.144], [4.308, 0.776, 6.179], [9.808, 2.804, 15.282], [0.929, 9.498, 11.992], [6.03, 9.64, 9.152], [7.02, 7.79, 6.096], [5.36, 10.105, 15.531], [5.806, 2.174, 16.565], [7.302, 1.797, 8.565], [9.942, 8.737, 9.95], [4.41, 7.724, 5.734], [0.564, 7.515, 6.566], [7.117, 8.551, 11.777], [9.622, 7.086, 5.938], [4.414, 2.258, 5.43], [3.682, 3.923, 11.144], [9.583, 0.622, 11.616], [1.221, 1.483, 9.051], [6.127, 2.892, 8.605], [3.434, 6.524, 6.216], [8.655, 8.226, 16.071], [3.928, 3.719, 7.553], [5.436, 10.142, 5.821], [4.317, 1.161, 7.77], [8.194, 6.815, 6.69], [3.628, 3.622, 5.964], [8.135, 2.38, 7.281], [2.663, 5.449, 17.379], [0.884, 2.815, 6.548], [3.536, 6.479, 7.826], [10.095, 1.513, 9.217], [1.424, 10.497, 6.627], [8.848, 4.271, 8.794], [2.868, 0.084, 5.891], [5.616, 8.594, 6.385], [9.634, 3.365, 11.097], [0.703, 9.109, 6.308], [0.093, 3.906, 16.242], [5.05, 4.634, 11.811], [4.886, 10.29, 10.1], [10.112, 3.799, 6.46], [4.15, 2.688, 10.094], [3.759, 6.344, 9.431], [1.507, 2.741, 8.064], [5.379, 6.12, 9.71], [8.721, 8.661, 12.218], [5.132, 1.209, 15.374], [3.222, 7.649, 10.153], [4.624, 6.038, 19.784], [4.597, 0.957, 20.18], [10.073, 0.636, 24.04], [8.325, 10.02, 23.754], [10.238, 3.404, 21.272], [6.573, 9.698, 25.565], [8.324, 7.297, 23.562], [8.32, 2.047, 23.554], [4.455, 1.6, 18.204], [2.893, 2.954, 18.103], [1.297, 0.981, 19.862], [4.822, 8.551, 25.143], [8.438, 8.97, 20.126], [3.065, 8.508, 21.653], [1.321, 8.553, 25.146], [1.321, 4.774, 23.756], [3.014, 3.36, 21.004], [4.822, 10.021, 23.751], [8.322, 3.298, 25.14], [5.152, 3.308, 19.345], [8.323, 4.772, 23.754], [1.567, 5.687, 19.943], [8.057, 7.41, 21.529], [3.073, 2.006, 25.51], [3.077, 7.257, 25.518], [6.82, 7.484, 17.815], [6.572, 5.886, 24.045], [2.883, 0.788, 21.956], [10.125, 10.318, 20.004], [10.082, 0.815, 21.89], [4.82, 4.773, 23.755], [6.569, 7.258, 25.513], [6.571, 2.006, 25.508], [3.154, 6.065, 22.001], [10.047, 6.445, 21.77], [4.818, 7.298, 23.558], [0.988, 8.824, 20.323], [4.82, 2.047, 23.554], [10.068, 2.004, 25.513], [1.322, 10.022, 23.753], [3.072, 0.636, 24.039], [1.319, 7.3, 23.564], [8.203, 6.432, 19.784], [8.351, 2.461, 21.343], [8.324, 8.55, 25.144], [3.225, 4.671, 19.313], [3.071, 9.699, 25.566], [1.318, 2.049, 23.556], [4.821, 3.298, 25.14], [10.074, 9.697, 25.569], [10.069, 7.255, 25.522], [1.521, 7.138, 21.44], [10.072, 5.888, 24.048], [1.365, 2.194, 21.476], [1.32, 3.3, 25.142], [6.574, 0.635, 24.038], [3.071, 5.888, 24.047], [6.444, 10.152, 20.247], [8.442, 1.078, 19.841], [0.589, 2.129, 14.499], [6.581, 0.949, 21.811], [8.692, 7.921, 18.205], [4.801, 7.376, 21.392], [4.969, 2.532, 21.433], [6.571, 4.446, 25.568], [6.53, 6.168, 21.915], [9.843, 9.726, 18.047], [1.373, 9.631, 15.369], [6.491, 8.664, 21.718], [10.071, 4.445, 25.57], [2.989, 10.022, 20.306], [3.07, 4.446, 25.57], [7.052, 6.081, 14.936], [7.789, 2.134, 17.907], [2.762, 9.606, 10.623], [3.777, 4.728, 15.16], [5.312, 0.896, 12.056], [2.252, 3.388, 16.075], [3.218, 9.505, 16.243], [7.638, 4.232, 17.04], [3.421, 0.158, 12.481], [8.248, 3.629, 19.554], [6.203, 4.129, 15.256], [6.405, 7.942, 15.748], [7.476, 4.884, 10.937], [9.931, 5.089, 19.748], [6.491, 7.044, 11.956], [5.26, 5.241, 17.079], [8.662, 3.672, 14.552], [4.105, 7.402, 16.021], [2.845, 3.19, 12.283], [9.151, 1.586, 16.195], [6.319, 0.506, 18.385], [8.978, 5.556, 15.929], [6.641, 3.476, 21.647], [3.548, 1.389, 15.842], [6.342, 9.626, 12.661], [9.954, 9.992, 15.908], [6.538, 5.195, 18.882], [1.672, 1.365, 12.705], [3.254, 10.409, 18.227], [4.793, 8.942, 19.955]]}, "structure_after_r2SCAN": {"cell_angstrom": [10.5, 10.5, 31.0], "elements": "O Si O O O O Si O O O Si O O Si O O Si Si Si O O Si O O O Si Si O Si O O O Si O O Si Si O O Si O Si O Si O O O O Si Si O O Si O O Si O O Si O O O O O O O Si O O O Si O O O Hf O O O O O Hf O O Hf O O Hf O O O Hf O O O Hf O O O Hf O Hf O O O O O O O O O O O Hf O O Hf Hf Hf O O Hf O O Hf Hf Hf Hf Hf Hf Hf O O O Hf Hf Hf O O O O O O Hf O O Dy Dy O Dy Dy Dy O O O Dy Dy O Dy O O O O O O O Dy O O O Dy Dy Dy O O", "tags": "010010001011001101110100101100110100100110001000000100100001011101101111112212221112112212212112212111222112122222112122222121222111111121111212111111111111111111111111111111", "positions_angstrom": [[7.891, 5.193, 6.569], [9.304, 1.808, 10.58], [6.822, 0.282, 8.298], [1.609, 0.13, 8.249], [1.852, 1.3, 10.486], [0.536, 1.276, 6.128], [8.693, 3.921, 7.233], [8.406, 7.182, 8.27], [5.807, 2.737, 13.179], [0.491, 7.145, 8.162], [8.954, 4.666, 10.338], [7.744, 1.768, 10.152], [2.058, 3.404, 5.619], [9.74, 7.282, 9.209], [9.746, 6.097, 10.348], [7.072, 8.953, 10.202], [4.563, 2.6, 8.507], [3.995, 6.975, 15.489], [6.112, 5.718, 10.908], [9.885, 7.489, 16.958], [5.439, 8.671, 8.002], [9.968, 9.403, 11.4], [3.94, 5.146, 5.48], [1.858, 6.798, 5.889], [3.01, 5.173, 10.064], [4.308, 0.776, 6.179], [9.705, 3.822, 14.506], [0.96, 9.365, 11.918], [6.03, 9.64, 9.152], [7.02, 7.79, 6.096], [5.426, 11.191, 14.767], [5.735, 3.362, 15.726], [7.302, 1.797, 8.565], [9.9, 8.758, 9.887], [4.41, 7.724, 5.734], [0.564, 7.515, 6.566], [7.176, 8.501, 11.785], [9.622, 7.086, 5.938], [4.414, 2.258, 5.43], [3.665, 4.097, 11.084], [9.575, 0.567, 11.601], [1.221, 1.483, 9.051], [6.127, 2.892, 8.605], [3.434, 6.524, 6.216], [8.668, 9.472, 15.312], [3.928, 3.719, 7.553], [5.436, 10.142, 5.821], [4.317, 1.161, 7.77], [8.194, 6.815, 6.69], [3.628, 3.622, 5.964], [8.135, 2.38, 7.281], [2.787, 6.537, 16.483], [0.884, 2.815, 6.548], [3.536, 6.479, 7.826], [10.098, 1.496, 9.217], [1.424, 10.497, 6.627], [8.848, 4.271, 8.794], [2.868, 0.084, 5.891], [5.616, 8.594, 6.385], [9.627, 3.342, 11.074], [0.703, 9.109, 6.308], [0.228, 4.937, 15.183], [5.003, 4.843, 11.712], [4.916, 10.34, 10.098], [10.112, 3.799, 6.46], [4.122, 2.799, 10.093], [3.825, 6.428, 9.391], [1.507, 2.741, 8.064], [5.447, 6.085, 9.49], [8.782, 8.58, 12.164], [5.19, 2.298, 14.573], [3.455, 7.777, 10.134], [4.648, 7.143, 18.906], [4.59, 2.073, 19.338], [10.092, 1.765, 23.171], [8.345, 11.149, 22.884], [10.282, 4.532, 20.409], [6.593, 10.827, 24.696], [8.344, 8.426, 22.692], [8.34, 3.176, 22.685], [4.449, 2.715, 17.398], [2.939, 4.079, 17.178], [1.333, 2.132, 18.995], [4.842, 9.68, 24.273], [8.483, 10.148, 19.299], [3.08, 9.632, 20.79], [1.341, 9.682, 24.277], [1.341, 5.903, 22.887], [3.052, 4.477, 20.115], [4.842, 11.15, 22.881], [8.341, 4.427, 24.271], [5.248, 4.416, 18.452], [8.343, 5.901, 22.884], [1.612, 6.83, 19.056], [8.084, 8.569, 20.665], [3.093, 3.134, 24.64], [3.097, 8.386, 24.649], [6.881, 8.709, 17.12], [6.592, 7.014, 23.175], [2.889, 1.903, 21.092], [10.136, 11.491, 19.154], [10.114, 1.954, 21.036], [4.84, 5.902, 22.885], [6.589, 8.386, 24.644], [6.591, 3.135, 24.638], [3.177, 7.194, 21.126], [10.078, 7.562, 20.908], [4.838, 8.427, 22.689], [0.998, 9.967, 19.474], [4.84, 3.176, 22.684], [10.088, 3.133, 24.643], [1.341, 11.151, 22.884], [3.092, 1.765, 23.169], [1.339, 8.429, 22.694], [8.29, 7.606, 18.93], [8.383, 3.613, 20.515], [8.343, 9.679, 24.275], [3.248, 5.795, 18.444], [3.091, 10.828, 24.697], [1.338, 3.178, 22.687], [4.84, 4.427, 24.27], [10.094, 10.826, 24.7], [10.089, 8.384, 24.653], [1.543, 8.274, 20.574], [10.091, 7.017, 23.178], [1.405, 3.33, 20.613], [1.34, 4.429, 24.273], [6.594, 1.764, 23.169], [3.091, 7.017, 23.177], [6.433, 11.262, 19.373], [8.479, 2.268, 18.988], [0.158, 2.751, 13.747], [6.587, 2.082, 20.927], [8.786, 9.099, 17.363], [4.815, 8.496, 20.516], [5.018, 3.658, 20.589], [6.591, 5.575, 24.698], [6.562, 7.31, 21.023], [9.933, 10.898, 17.209], [1.364, 10.908, 14.494], [6.496, 9.794, 20.838], [10.091, 5.574, 24.7], [2.975, 11.138, 19.437], [3.09, 5.575, 24.7], [7.286, 7.238, 14.197], [7.669, 3.387, 17.197], [2.819, 9.666, 10.78], [3.908, 5.874, 14.268], [5.512, 0.888, 12.005], [2.412, 4.496, 15.1], [3.253, 10.579, 15.345], [7.729, 5.442, 16.233], [3.542, 0.336, 12.539], [8.23, 4.846, 18.791], [6.365, 5.308, 14.406], [6.434, 9.011, 15.014], [7.451, 4.828, 10.855], [9.958, 6.24, 18.923], [6.495, 7.02, 11.78], [5.431, 6.593, 16.116], [8.591, 4.73, 13.771], [4.076, 8.547, 15.083], [2.704, 3.588, 12.244], [9.02, 2.799, 15.607], [6.306, 1.638, 17.536], [9.165, 6.698, 15.064], [6.661, 4.601, 20.869], [3.557, 2.442, 14.871], [6.431, 9.56, 12.739], [9.891, 11.278, 15.105], [6.602, 6.443, 18.019], [1.759, 1.668, 12.692], [3.279, 11.508, 17.341], [4.784, 10.059, 19.09]]}, "notes_on_the_results": {"known_limit": "Where our DFT code holds a lanthanide's 4f shell in the core, it uses pslibrary's PAW files with an added f projector. That projector was set by agreement with VASP, so a repeat in VASP isn't wholly independent. "}, "run_times": ["melt and quench of 2 cells with the learned potential PET-MAD, 64 runs (174 atoms): 2,479 to 5,408 s each on 4 vCPUs (AMD EPYC, Intel Xeon).", "r²SCAN relaxation in our DFT code, 127 runs (174 atoms): 151 to 1,354 s each on 16 vCPUs (AMD EPYC, Intel Xeon).", "HSE06 single point in our DFT code, 4 runs (174 atoms): 646 to 1,273 s each on 16 vCPUs (AMD EPYC, Intel Xeon)."]}